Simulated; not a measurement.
{"formula": "ScTaNbO6", "space_group": "P4_2nm", "property": "electric field gradients and quadrupole couplings", "method": {"name": "r²SCAN", "program": "dft", "known_error": "In our tests on 74 crystals, none a known magnet or with a U, 83 quadrupole couplings lay typically 10% from the measured ones, but small ones can be far off, and in four salts with nearly degenerate d orbitals Fe's Mössbauer splittings were mostly 1.6 to 3 times too large."}, "notes": ["The gradients are for atoms at rest. Vzz is the tensor's principal value of largest size. A coupling is the size of eQVzz/h, for the isotope's tabulated quadrupole moment Q (Stone, IAEA, INDC(NDS)-0833, 2021). A site's number counts its element's sites in the structure's order.", "Spin–orbit coupling is left out, which can move the gradients at and beside Ta. In our tests it moved some heavy elements' by next to nothing, and Bi's in Bi₂Se₃ by over half.", "The gradients are those of the magnetic state, whose order, uneven filling of the orbitals or slight distortion can give a site a gradient or an asymmetry that the structure's symmetry forbids. Where it makes a site's atoms differ, the largest is given. An NQR line leaves out the hyperfine field of that order, which would split it.", "The remaining notes are on the crystal's structure and ground state.", "r²SCAN can choose the wrong magnetic order, or give one to a crystal that really has none."], "caution": "Some of these results are doubtful; see the notes after them.", "structure": {"cell": {"a": 4.76, "c": 9.443}, "sites": [["Sc", "2a", 0, 0, 0], ["Ta", "2a", 0, 0, 0.3395], ["Nb", "2a", 0, 0, 0.6691], ["O", "4c", 0.1932, 0.1932, 0.4943], ["O", "4c", 0.2013, 0.2013, 0.1772], ["O", "4c", 0.2061, 0.2061, 0.8321]], "relaxed_in": "r²SCAN", "starting_structure": "a calculated one from the Alexandria database"}, "values": {"sites": {"Sc": {"Vzz_1e21_V_per_m2": 2.56, "asymmetry": 0.91, "isotope": "45Sc", "quadrupole_coupling_size_MHz": 13.6, "highest_NQR_line_MHz": 2.66}, "Ta": {"Vzz_1e21_V_per_m2": 15.5, "asymmetry": 0.22, "isotope": "181Ta", "quadrupole_coupling_size_MHz": 1184, "highest_NQR_line_MHz": 253}, "Nb": {"Vzz_1e21_V_per_m2": 5.97, "asymmetry": 0.35, "Vzz_axis": "at right angles to c (towards a neighbouring O)", "isotope": "93Nb", "quadrupole_coupling_size_MHz": 46.2, "highest_NQR_line_MHz": 7.62}, "O1": {"Vzz_1e21_V_per_m2": 2.02, "asymmetry": 0.2, "isotope": "17O", "quadrupole_coupling_size_MHz": 1.25, "highest_NQR_line_MHz": 0.372}, "O2": {"Vzz_1e21_V_per_m2": -2.28, "asymmetry": 0.48, "isotope": "17O", "quadrupole_coupling_size_MHz": 1.41, "highest_NQR_line_MHz": 0.406}, "O3": {"Vzz_1e21_V_per_m2": 2.28, "asymmetry": 0.69, "isotope": "17O", "quadrupole_coupling_size_MHz": 1.41, "highest_NQR_line_MHz": 0.392}}}, "ground_state": {"method": "r²SCAN", "program": "dft", "energy_above_hull_meV_per_atom": 59, "magnetic_order": "antiferromagnetic"}, "notes_on_the_results": {"notes": ["By Löwdin's projections, Nb's d orbitals hold 3.16 electrons, and dxy + dx²−y² − (dxz + dyz)/2 − dz² is +0.56, with z along the axis of Vzz. These counts move charge from anions to cations, so they compare only between sites with like neighbours, and to about 0.03 electron. A positive imbalance makes Vzz more positive, but uneven p orbitals, which aren't counted, often outweigh it.", "Where the asymmetry is near 1, Vzz's sign and axis say little.", "The remaining notes are on the crystal's structure and ground state.", "Without a U, the gap in r²SCAN of a compound with moments on an open d shell can be several times too narrow."]}, "run_times": {"this_property": ["r²SCAN single point with electric field gradients (36 atoms, 96 k-points, spin-polarised): 62 s on 16 vCPUs (AMD EPYC).", "r²SCAN single point (36 atoms, 96 k-points, spin-polarised): 73 s on 16 vCPUs (AMD EPYC).", "Together these used 36 vCPU-minutes."]}}